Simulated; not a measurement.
{"formula": "MnFeS3", "space_group": "P2_1/m", "property": "effective masses", "method": {"name": "r²SCAN without spin–orbit coupling or phonons, as the bare bands' conductivity masses, averaged over each edge's carriers at 300 K", "program": "The DFT code and BoltzTraP2 26.3.1", "known_error": "Our tests don't cover masses that fail their checks, or that are from a gap under 0.1 eV."}, "notes": ["Carrier masses, by BoltzTraP2 on the DFT code's bands in r²SCAN without spin–orbit coupling, whose gap is 0.10 eV. They are averaged over the carriers in all of a band edge's valleys at 300 K, with one relaxation time. The figures in these notes are only a guide, and aren't given as values.", "The remaining notes are on the crystal's structure and ground state.", "r²SCAN's large moments can open a gap in a chalcogenide or pnictide of Fe, Co or Ni that is really a metal, as FeSe is, though a real gap may also be over twice as wide.", "r²SCAN can choose the wrong magnetic order, or give one to a crystal that really has none."], "caution": "Some of these results are doubtful; see the notes after them.", "structure": {"cell": {"a": 6.081, "b": 3.4, "c": 8.438, "beta": 100.87}, "sites": [["Mn", "2e", 0.1247, 0.25, 0.1644], ["Fe", "2e", 0.3006, 0.25, 0.5203], ["S", "2e", 0.5097, 0.25, 0.318], ["S", "2e", 0.7714, 0.25, -0.0009], ["S", "2e", 0.9642, 0.25, 0.6559]], "relaxed_in": "r²SCAN", "starting_structure": "a calculated one from the Alexandria database"}, "values": {"electron_mass_mₑ": null, "hole_mass_mₑ": null}, "ground_state": {"method": "r²SCAN", "program": "dft", "energy_above_hull_meV_per_atom": 122, "magnetic_order": "antiferromagnetic"}, "notes_on_the_results": {"notes": ["Electrons: 1.59 mₑ along b, 2.39 at 7° from c and 3.70 at 7° from the normal to the bc plane, with a harmonic mean of 2.28. Their density-of-states mass, with all bands and valleys, is 5.45 mₑ. At the edge's own wavevector, the next band of its spin lies 0.29 eV higher. Among the states within 0.1 eV of the edge, that vertical distance falls to about 0.05 eV.", "Holes: 1.03 mₑ at 3° from c, 2.20 along b and 4.25 at 3° from the normal to the bc plane, with a harmonic mean of 1.80. Their density-of-states mass, with all bands and valleys, is 6.25 mₑ. At the edge's own wavevector, the next band of its spin lies 0.36 eV lower. Among the states within 0.1 eV of the edge, that vertical distance falls to zero.", "The magnetic cell is twice as large as the crystal's primitive cell. That folds the bands, so the next band can be the same one, brought from another wavevector.", "With a gap under 0.1 eV the masses are unsure, since a slight error in the levels could close it, or change a light mass greatly."]}, "run_times": {"this_property": ["r²SCAN single point with band energies, 7 runs (20 atoms, 120 k-points, spin-polarised): from 18 s (bands at 2 k-points) to 2.6 min (bands at 266 k-points) on 16 vCPUs (Intel Xeon), summing to 11 min.", "BoltzTraP2, band interpolation and Boltzmann transport (20 atoms, 16 bands, 819 irreducible k-points): 34 s on 4 vCPUs (AMD EPYC).", "Together these used 2.9 vCPU-hours."]}}